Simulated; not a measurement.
{"formula": "La6AgIn2", "space_group": "P-62m", "property": "relaxed structure and formation energy", "method": {"name": "r²SCAN", "program": "dft", "known_error": "On alloys and other crystals with few anions or none in our tests, it missed measured formation enthalpies by 0.05 eV per atom and volumes by 1.5% on average. Its competing phases and elements may have used any of our builds. Put on one zero, their energies agreed within 0.13 meV per atom in nine of ten, but about one magnetic run in fifty ended in another state."}, "notes": ["The hull is built from a list of measured and predicted phases of these elements, in the same method. Most of those were relaxed by a learned potential and then loosely by DFT, which in a few left the potential's cell as it was.", "In our tests the cohesive energies of 22 transition metals missed by 0.4 eV per atom on average, and a compound carries its elements' errors in proportion.", "The states at the Fermi level are averaged over about 0.1 eV.", "A label such as La1 counts that element's sites, in the structure's order.", "The formation energy is relative to double hcp La, fcc Ag and tetragonal In.", "Our list of phases has no other structure of this formula, so none was compared.", "r²SCAN can give a metal moments that are too large, or that the real one lacks, and can choose the wrong order."], "caution": "Some of these results are doubtful; see the notes after them.", "structure": {"cell": {"a": 9.307, "c": 3.934}, "sites": [["La", "3f", 0.4006, 0, 0], ["La", "3g", 0.7368, 0, 0.5], ["Ag", "1a", 0, 0, 0], ["In", "2d", "1/3", "2/3", 0.5]], "relaxed_in": "r²SCAN", "before_relaxation": {"source": "a calculated one from the Alexandria database", "space_group": "P-62m", "cell": {"a": 9.336, "c": 3.817}, "sites": [["La", "3f", 0.3939, 0, 0], ["La", "3g", 0.7281, 0, 0.5], ["Ag", "1a", 0, 0, 0], ["In", "2d", "1/3", "2/3", 0.5]]}}, "values": {"formation_energy_eV_per_atom": -0.357, "energy_above_hull_meV_per_atom": 42, "cohesive_energy_eV_per_atom": 3.83, "band_gap_eV": 0.0, "states_at_fermi_level_per_eV_per_atom": 1.02, "unenhanced_sommerfeld_coefficient_mJ_per_K2_per_mol_of_atoms": 2.4, "density_g_per_cm3": 6.59, "volume_Å3_per_atom": 32.79, "magnetic_order": "ferrimagnetic", "kind_of_order_is_decided_in_this_method": false, "net_moment_μB_per_formula_unit": 0.81, "dimensions_of_bonding": 3, "is_polar": false, "nearest_neighbours_Å": {"La–Ag": 3.14, "La–In": 3.46}, "neighbours": {"La1": "4 In at 3.46 Å, 8 La (2 at 3.70, 4 at 3.83 and 2 at 3.93 Å) and 1 Ag at 3.73 Å", "La2": "2 Ag at 3.14 Å (78° apart), 2 In at 3.48 Å and 8 La (2 at 3.70, 4 at 3.83 and 2 at 3.93 Å)", "Ag": "9 La (6 at 3.14 and 3 at 3.73 Å)", "In": "9 La (6 at 3.46 and 3 at 3.48 Å)"}, "shortest_distances_of_other_pairs_Å": {"Ag–Ag": 3.93, "In–In": 3.93}, "lowest_mixture_of_other_formulas": [{"formula": "La3In", "space_group": "P6_3/mmc", "share_of_atoms": 0.556, "formation_energy_eV_per_atom": -0.392, "structure_is_by_analogy": true}, {"formula": "La5In3", "space_group": "I4/mcm", "share_of_atoms": 0.222, "formation_energy_eV_per_atom": -0.547, "structure_is_by_analogy": true}, {"formula": "LaAg", "space_group": "Pnma", "share_of_atoms": 0.222, "formation_energy_eV_per_atom": -0.268, "structure_is_by_analogy": true}], "energy_above_that_mixture_meV_per_atom": 42}, "notes_on_the_results": {"notes": ["DFT reaches this structure both by itself and after a learned potential has taken the relaxation's first steps. No distortion of lower symmetry was looked for, except any that an order of spins or orbitals brings, so the crystal may be unstable against one.", "The La₃In in the mixture lies 6 meV per atom below a measured form, which is in space group Pm-3m (COD 1538828).", "The magnetic order is undecided, since a rougher run with opposed spins, which are slight within the atomic spheres, ended near or below parallel spins and wasn't followed up.", "In its magnetic order, a distortion shifts atoms by up to 0.03 Å, which is averaged out in the structure that is given."]}, "run_times": {"relaxation_and_ground_state": ["The learned potential PET-MAD, first guess at the structure, which DFT may not use (9 atoms): 16 s on 4 vCPUs (AMD EPYC).", "r²SCAN single point, 13 runs (9 atoms): from 16 s (144 k-points, light settings) to 2.1 min (324 k-points, spin-polarised) on 4 vCPUs (AMD EPYC), summing to 15 min.", "r²SCAN single point, 7 runs (spin-polarised): from 38 s (9 atoms, 144 k-points, light settings) to 2.4 min (18 atoms, 216 k-points) on 16 vCPUs (AMD EPYC), summing to 8.0 min.", "r²SCAN relaxation, 3 runs (spin-polarised): from 68 s (9 atoms, 225 k-points, 7 steps) to 12 min (18 atoms, 216 k-points, 6 steps) on 16 vCPUs (AMD EPYC), summing to 18 min.", "r²SCAN relaxation, 2 runs (9 atoms): 15 s (63 k-points, 2 steps) and 37 s (160 k-points, 5 steps) on 4 vCPUs (AMD EPYC).", "r²SCAN single point with band energies (9 atoms, 432 k-points, bands at 144 k-points, spin-polarised): 1.9 min on 16 vCPUs (AMD EPYC).", "Together these used 8.5 vCPU-hours."]}}